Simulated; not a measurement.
{"formula": "Na2CeNpS4", "space_group": "P2/m", "property": "orbital make-up of the electronic states", "method": {"name": "r²SCAN, with Löwdin's projections of the states", "program": "our DFT code", "known_error": "In our tests on 61 crystals, our DFT code and VASP agreed within 0.05 eV on a centre and 1 point on a share nine times in ten, but another choice of orbitals often changes a share by 10 to 60% of itself, and typically moves a centre by 0.1 eV, or by 0.3 for an early metal's d and 0.7 for a metal's p."}, "notes": ["Our DFT code projects the states on free atoms' orbitals, made orthogonal by Löwdin's method, and our own script averages over energy, so counts and shares are approximate.", "A shell's centre is the mean energy of the middle 80% of its filled states, over all its element's atoms, and its marks are the means around their 10% and 90% points. Its count includes its share of the bonds, so a formally empty shell has one too.", "In reality the 5f states of Np are much changed by spin–orbit coupling and by correlation, which are left out, so their figures are only a rough guide.", "The shares of the highest filled and the lowest empty state are means over any states that are degenerate with them. Those within 0.3 eV can differ, since a flatter band nearby can outweigh that state.", "The rest of the states lies in shells that aren't named, such as most elements' outer s, or in no orbital, as between the atoms. Most metals' empty p shells aren't projected on, so their neighbours' counts and shares take in part of that weight.", "The d shells of Ce and Np are wide enough to take in part of the neighbours' states, so their weight in the filled states can be too high.", "These states are calculated without spin–orbit coupling, which would split Ce 4f.", "The remaining notes are on the crystal's structure and ground state.", "r²SCAN leaves the 4f electron of trivalent Ce at the Fermi level, which can make an insulator a metal. A partly filled 4f shell has several states in r²SCAN, and a calculation can end in one that is up to 0.1 eV per atom above the lowest.", "A partly filled 5f shell has several states in r²SCAN, and a calculation can end in one that is up to 0.1 eV per atom above the lowest, with another gap and another ranking of the magnetic orders.", "The ground state's moments on neptunium are the spins alone, without the orbital moments that spin–orbit coupling brings. The real moments on neptunium, and their order, may be quite different, or they may vanish.", "r²SCAN puts the filled 5f levels of neptunium too high and the empty ones too low, so the real gap may be much wider than r²SCAN's.", "r²SCAN can choose the wrong magnetic order, or give one to a crystal that really has none."], "structure": {"cell": {"a": 7.169, "b": 4.14, "c": 7.025, "beta": 109.93}, "sites": [["Na", "1a", 0, 0, 0], ["Na", "1e", 0.5, 0.5, 0], ["Ce", "1f", 0, 0.5, 0.5], ["Np", "1g", 0.5, 0, 0.5], ["S", "2m", 0.2483, 0, 0.7346], ["S", "2n", 0.2589, 0.5, 0.2677]], "relaxed_in": "r²SCAN", "starting_structure": "a calculated one from the Alexandria database"}, "values": {"filled_shells": {"Ce 5d": {"electrons_per_atom": 1.7, "centre_eV": null, "lower_mark_eV": null, "upper_mark_eV": -2.6}, "Ce 4f": {"electrons_per_atom": 1.2, "centre_eV": -0.28, "lower_mark_eV": -2.7, "upper_mark_eV": 0.0}, "Np 6d": {"electrons_per_atom": 1.9, "centre_eV": null, "lower_mark_eV": null, "upper_mark_eV": -2.9}, "Np 5f": {"electrons_per_atom": 4.2, "centre_eV": -0.76, "lower_mark_eV": -2.4, "upper_mark_eV": -0.5}, "S 3p": {"electrons_per_atom": 4.8, "centre_eV": -3.28, "lower_mark_eV": -4.3, "upper_mark_eV": -2.5}}, "shares_within_0.3_eV_of_the_valence_band_top_percent": {"Ce 4f": 98, "Np 5f": 1}, "shares_within_0.3_eV_of_the_conduction_band_bottom_percent": {"Ce 4f": 72, "Np 6d": 10, "Ce 5d": 9, "Np 5f": 3, "S 3p": 3, "the rest": 3}, "shares_of_the_highest_filled_state_percent": {"Ce 4f": 98, "Np 5f": 1}, "shares_of_the_lowest_empty_state_percent": {"Np 6d": 44, "Ce 5d": 38, "S 3p": 8, "the rest": 10}}, "ground_state": {"method": "r²SCAN", "program": "our DFT code", "energy_above_hull_meV_per_atom": 0, "magnetic_order": "antiferromagnetic"}, "notes_on_the_results": {"notes": ["Part of Ce 5d lies far down, among the s bands, which pull its lower mark down to −12.6 eV, and can pull its centre too, which comes out at −4.50 eV, so neither is given as a value.", "Part of Np 6d lies far down, among the s bands, which pull its lower mark down to −13.0 eV, and can pull its centre too, which comes out at −4.94 eV, so neither is given as a value.", "Energies are from the valence-band top, and states are counted down to −12 eV, or −17 for Ce 5d, Np 6d and S 3p. A shell may have gaps between its marks, so its centre is a mean and needn't be a level. Weight in a distant band can pull a mark far out, and the centre too."]}, "run_times": {"this_property": ["Our DFT code, r²SCAN single point with density of states (16 atoms, 5×5×5 k-mesh, 9×9×9 k-mesh for the density of states, spin-polarised): 9.9 min on 16 vCPUs (AMD EPYC)."]}}